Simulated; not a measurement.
{"formula": "RbInS2", "space_group": "C2/c", "property": "surface energy and band edges", "of": {"face": "(1 1 0)", "termination": "In, with 2 S at 0.09 Å and S at 1.74 Å beneath it as cut"}, "method": {"name": "r²SCAN+rVV10 on a slab, with HSE06 for the band edges that are marked so", "program": "our DFT code", "known_error": "In our tests on ten faces, ionisation energies were on average 0.4 eV off in HSE06 and 0.8 in r²SCAN, and up to 1.1 and 1.7 too low (MgO), and seven faces' affinities 0.3 and 0.4 eV off on average, and up to 0.9 and 1.2; the surface energy is untested."}, "notes": ["The band edges are the crystal's own, and leave out the face's states in the gap.", "The cut isn't flat, but goes round some atoms.", "The cut breaks 14.9 Rb–S (3.32 to 3.98 Å) and 1.7 In–S (2.47 Å) bonds per nm², for the two new faces together.", "The slab is bare and stoichiometric. A learned potential (PET-OMat) chose its cut and starting positions, from which r²SCAN+rVV10 relaxed it, with its middle held. A reconstruction may have been missed.", "The remaining notes are on the crystal's structure and ground state.", "The gap in r²SCAN+rVV10 is typically 20 to 30% too narrow, by our tests."], "caution": "The crystal's structure or ground state is in some doubt; see the notes after the results.", "structure": {"cell": {"a": 11.079, "b": 11.079, "c": 15.595, "beta": 100.26}, "sites": [["Rb", "8f", 0.035, 0.1876, 0.3874], ["Rb", "8f", 0.2156, 0.4384, 0.1133], ["In", "8f", 0.1017, 0.1882, 0.6594], ["In", "8f", 0.1469, 0.4367, 0.8408], ["S", "4e", 0, 0.428, 0.25], ["S", "4e", 0, 0.9471, 0.25], ["S", "8f", 0.0467, 0.3129, 0.9391], ["S", "8f", 0.2031, 0.0627, 0.5623], ["S", "8f", 0.2404, 0.1878, 0.2495]], "relaxed_in": "r²SCAN+rVV10", "starting_structure": "a measured one from the Crystallography Open Database", "slab": {"atoms": 96, "thickness_A": 23.3, "surface_cell": {"a": 7.83, "b": 15.59, "gamma": 82.8}}}, "values": {"surface_energy_J_per_m2": 0.47, "ionisation_energy_eV": 5.66, "electron_affinity_eV": 2.96, "ionisation_energy_hse06_eV": 6.02, "electron_affinity_hse06_eV": 2.74, "gap_at_face_eV": 2.09, "filled_surface_states_above_valence_top_eV": 0.61, "tensile_surface_stress_averaged_over_directions_N_per_m": -0.1, "outer_atoms_move_out_from_slab_middle_A": {"In": -0.45}}, "ground_state": {"method": "r²SCAN+rVV10", "program": "our DFT code", "energy_above_hull_meV_per_atom": 0, "magnetic_order": "none"}, "notes_on_the_results": {"notes": ["Another cut of this face gives 0.5 J/m².", "The remaining notes are on the crystal's structure and ground state.", "Only estimates put some other structures of this formula higher, so one may still be lower. They rest partly on a stored DFT result in ABINIT's r²SCAN, shifted by a fit to the scale of our DFT code's r²SCAN+rVV10, and partly on structures that a learned potential relaxed, and DFT didn't."]}, "run_times": {"this_property": ["The learned potential PET-OMat, first guess at the structure, which DFT may not use (32 atoms): 8 s on 4 vCPUs (Intel Xeon).", "The learned potential PET-OMat, screening and relaxations of candidate slabs, 4 runs: from 3.4 min (at most 128 atoms, 1 face) to 15 min (at most 128 atoms, 14 faces) on 16 vCPUs (AMD EPYC), summing to 26 min.", "Our DFT code, r²SCAN+rVV10 relaxation in a fixed cell, 8 runs (cell with vacuum): from 52 s (32 atoms, 9 k-points, 6 steps) to 2.2 min (96 atoms, 6 k-points, 6 steps) on 16 vCPUs (Intel Xeon), summing to 12 min.", "Our DFT code, r²SCAN+rVV10 single point, 15 runs: from 11 s (32 atoms, 18 k-points) to 1.9 min (96 atoms, 6 k-points, cell with vacuum) on 16 vCPUs (Intel Xeon), summing to 11 min.", "Our DFT code, r²SCAN+rVV10 single point with band energies, 6 runs: from 11 s (32 atoms, 12 k-points, bands at 1 k-point) to 4.2 min (96 atoms, 6 k-points, bands at 17 k-points, cell with vacuum) on 16 vCPUs (Intel Xeon), summing to 13 min.", "Our DFT code, HSE06 single point with band energies (32 atoms, 9 k-points, bands at 1 k-point): 25 s on 32 vCPUs (Intel Xeon).", "Our DFT code, HSE06 single point, 4 runs (cell with vacuum): from 63 s (32 atoms, 4 k-points) to 3.8 min (64 atoms, 2 k-points) on 16 vCPUs (Intel Xeon), summing to 9.2 min.", "Together these used 19 vCPU-hours.", "These runs were for 4 cuts of its faces together."]}}